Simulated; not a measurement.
{"formula": "Ce2AgBr8", "space_group": "C2/m", "property": "Bader charges", "method": {"name": "r²SCAN+rVV10, with Bader's analysis of the density", "program": "our DFT code", "known_error": "In our tests on over 100 crystals, our DFT code's and VASP's mean charges of an element differed by 0.01 e in the median, and by about 0.3 e at most, in perchlorates, where our DFT code's match a calculation with all the electrons."}, "notes": ["Sites are numbered by element in the order of the structure's list, and are given only where an element's atoms differ by 0.05 e or more.", "A Bader charge is not an oxidation state: in a salt it's usually smaller, and in an alloy it also counts how the atoms share the space.", "Our own script averages the atoms' charges, and gives any maximum of the density on a bond between two like atoms of a non-metal or metalloid to those atoms.", "Electrons between the atoms, as in an electride, count as an atom's unless the density has a maximum there.", "The remaining notes are on the crystal's structure and ground state.", "r²SCAN leaves the 4f electron of trivalent Ce at the Fermi level, which can make an insulator a metal. A partly filled 4f shell has several states in r²SCAN, and a calculation can end in one that is up to 0.1 eV per atom above the lowest.", "Without a U, r²SCAN+rVV10 can turn an insulating oxide or halide with moments into a metal.", "r²SCAN+rVV10 can give a metal moments that are too large, or that the real one lacks, and can choose the wrong order."], "caution": "The crystal's structure or ground state is in some doubt; see the notes after the results.", "values": {"mean_charges_e": {"Ag": 0.62, "Ce": 2.01, "Br": -0.58}, "charges_of_unlike_sites_e": {"Br1": -0.58, "Br2": -0.64, "Br3": -0.64, "Br4": -0.46}, "mean_basin_volumes_Å3": {"Ag": 20.1, "Ce": 19.8, "Br": 33.4}}, "structure": {"cell": {"a": 19.344, "b": 4.111, "c": 8.221, "beta": 87.75}, "sites": [["Ag", "2a", 0, 0, 0], ["Ce", "4i", 0.3342, 0, 0.6971], ["Br", "4i", 0.0946, 0, 0.4908], ["Br", "4i", 0.159, 0, 0.0376], ["Br", "4i", 0.2798, 0, 0.3334], ["Br", "4i", 0.4885, 0, 0.7901]], "relaxed_in": "r²SCAN+rVV10", "starting_structure": "a calculated one from the Alexandria database"}, "ground_state": {"method": "r²SCAN+rVV10", "program": "our DFT code", "energy_above_hull_meV_per_atom": 17, "magnetic_order": "ferromagnetic", "kind_of_order_is_decided_in_this_method": false}, "notes_on_the_results": {"notes": ["The remaining notes are on the crystal's structure and ground state.", "The magnetic order is undecided, since the lowest states are too close to rank with confidence.", "The ground state's Fermi level lies about 0.2 eV below a gap of about 0.6 eV, with 1 hole between them for every 11 atoms."]}, "run_times": {"this_property": ["Our DFT code, r²SCAN+rVV10 single point with Bader charges (11 atoms, 288 k-points, spin-polarised): 7.9 min on 16 vCPUs (AMD EPYC)."]}}